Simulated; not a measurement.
{"formula": "Mg5ZrPd6", "space_group": "Immm", "property": "orbital make-up of the electronic states", "method": {"name": "r²SCAN, with Löwdin's projections of the states", "program": "our DFT code", "known_error": "In our tests on 61 crystals, our DFT code and VASP agreed within 0.05 eV on a centre and 1 point on a share nine times in ten, but another choice of orbitals often changes a share by 10 to 60% of itself, and typically moves a centre by 0.1 eV, or by 0.3 for an early metal's d and 0.7 for a metal's p."}, "notes": ["Our DFT code projects the states on free atoms' orbitals, made orthogonal by Löwdin's method, and our own script averages over energy, so counts and shares are approximate.", "A shell's centre is the mean energy of the middle 80% of its filled states, over all its element's atoms, and its marks are the means around their 10% and 90% points. Its count includes its share of the bonds, so a formally empty shell has one too.", "Energies are from the Fermi level, and states are counted down to −12 eV, or −17 for Zr 4d. A shell may have gaps between its marks, so its centre is a mean and needn't be a level. Weight in a distant band can pull a mark far out, and the centre too.", "Densities of states are of both spins, and are converged to about 5%, except beside narrow peaks and in dips. Those at the Fermi level are averaged over about 0.1 eV, so beside a steep edge they take in its tail."], "caution": "Some of these results are doubtful; see the notes after them.", "structure": {"cell": {"a": 4.577, "b": 6.321, "c": 13.556}, "sites": [["Mg", "2a", 0, 0, 0], ["Mg", "4i", 0, 0, 0.3313], ["Mg", "4j", 0.5, 0, 0.1669], ["Zr", "2d", 0.5, 0, 0.5], ["Pd", "4h", 0, 0.2521, 0.5], ["Pd", "8l", 0, 0.2513, 0.1657]], "relaxed_in": "r²SCAN", "starting_structure": "a calculated one from the Alexandria database"}, "values": {"filled_shells": {"Zr 4d": {"electrons_per_atom": 3.0, "centre_eV": -3.02, "lower_mark_eV": -5.0, "upper_mark_eV": -0.3}, "Pd 4d": {"electrons_per_atom": 9.5, "centre_eV": -3.42, "lower_mark_eV": -4.6, "upper_mark_eV": -2.3}}, "states_at_the_fermi_level_per_eV_per_atom": 0.43, "mean_states_per_eV_per_atom_in_ranges_from_the_fermi_level": {"−1.5 to 0 eV": 0.32, "−0.3 to 0 eV": 0.43, "0 to 0.3 eV": 0.38, "0 to 1.5 eV": 0.44}, "shares_at_the_fermi_level_percent": {"Pd 4d": 22, "Zr 4d": 21, "the rest": 57}, "states_at_the_fermi_level_per_eV_per_atom_of_its_element": {"Zr 4d": 1.06, "Pd 4d": 0.19}}, "ground_state": {"method": "r²SCAN", "program": "our DFT code", "energy_above_hull_meV_per_atom": 2, "magnetic_order": "none"}, "notes_on_the_results": {"notes": ["Within 1.5 eV of the Fermi level the density of states, per eV and atom and averaged over about 0.1 eV, is highest (0.54) at +1.40 eV. Within 1.5 eV of the Fermi level it is lowest (0.21) at −0.80 eV.", "The rest of the states lies in shells that aren't named, such as most elements' outer s, or in no orbital, as between the atoms. At the Fermi level it is so large that the named shells are a poor description. Most metals' empty p shells aren't projected on, so their neighbours' counts and shares take in part of that weight."]}, "run_times": {"this_property": ["Our DFT code, r²SCAN single point with density of states (12 atoms, 8×8×8 k-mesh, 15×15×15 k-mesh for the density of states): 48 s on 16 vCPUs (AMD EPYC)."]}}